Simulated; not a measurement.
{"formula": "V4Mo3Cr2", "space_group": "C2/m", "property": "relaxed structure and formation energy", "method": {"name": "r²SCAN", "program": "dft", "known_error": "On alloys and other crystals with few anions or none in our tests, it missed measured formation enthalpies by 0.05 eV per atom and volumes by 1.5% on average. Its competing phases and elements may have used any of our builds. Put on one zero, their energies agreed within 0.13 meV per atom in nine of ten, but about one magnetic run in fifty ended in another state."}, "notes": ["A learned potential took the relaxation's first steps, and DFT finished it. No distortion of lower symmetry was looked for, except any that an order of spins or orbitals brings, so the crystal may be unstable against one.", "The hull is built from a list of measured and predicted phases of these elements, in the same method. Most of those were relaxed by a learned potential and then loosely by DFT, which in a few left the potential's cell as it was.", "In our tests the cohesive energies of 22 transition metals missed by 0.4 eV per atom on average, and a compound carries its elements' errors in proportion.", "The states at the Fermi level are averaged over about 0.1 eV.", "A label such as V1 counts that element's sites, in the structure's order.", "The formation energy is relative to bcc V, bcc Mo and antiferromagnetic bcc Cr.", "Our list of phases has no other structure of this formula, so none was compared.", "r²SCAN puts the magnetic metals Cr, Fe and Co too low in energy beside many of their compounds, so one that has been made can seem unstable, most of all where that element is among its competing phases. In our tests, the formation energies of CoSb, Co₂P, Zr₂Co, HfCo₂, FeGe, FeSi and Cr₃Si lay about 0.1 to 0.2 eV per atom above measured ones, but those of Pt's alloys with Cr or Fe (CrPt₃, FePt, FePt₃ and Fe₃Pt) lay about as far below."], "values": {"formation_energy_eV_per_atom": -0.021, "energy_above_hull_meV_per_atom": 75, "cohesive_energy_eV_per_atom": 4.75, "band_gap_eV": 0.0, "states_at_fermi_level_per_eV_per_atom": 0.67, "unenhanced_sommerfeld_coefficient_mJ_per_K2_per_mol_of_atoms": 1.58, "density_g_per_cm3": 8.11, "volume_Å3_per_atom": 13.55, "magnetic_order": "none", "dimensions_of_bonding": 3, "is_polar": false, "nearest_neighbours_Å": {"V–Cr": 2.54, "Mo–Cr": 2.57, "V–Mo": 2.6}, "neighbours": {"V1": "4 Cr (1 at 2.57, 2 at 2.58 and 1 at 3.04 Å), 6 Mo at 2.60 to 2.98 Å and 4 V (1 at 2.63, 1 at 2.67 and 2 at 2.98 Å)", "V2": "3 Cr (1 at 2.54 and 2 at 3.03 Å), 6 V (3 at 2.58 to 2.63 and 3 at 2.98 to 3.04 Å) and 5 Mo (4 at 2.60 to 2.66 and 1 at 2.99 Å)", "Mo1": "8 V (6 at 2.60 and 2 at 2.99 Å), 2 Cr at 2.63 Å and 4 Mo at 3.02 Å", "Mo2": "4 Cr (2 at 2.57, 1 at 2.58 and 1 at 3.04 Å), 3 Mo (1 at 2.58 and 2 at 3.02 Å) and 7 V at 2.62 to 2.98 Å", "Cr": "7 V (4 at 2.54 to 2.58 and 3 at 3.03 to 3.04 Å), 5 Mo (4 at 2.57 to 2.63 and 1 at 3.04 Å) and 2 Cr at 3.00 Å"}, "lowest_mixture_of_other_formulas": [{"formula": "V3Mo2", "space_group": "R-3m", "share_of_atoms": 0.556, "formation_energy_eV_per_atom": -0.121, "structure_is_by_analogy": true}, {"formula": "VMo", "space_group": "Pm-3m", "share_of_atoms": 0.222, "formation_energy_eV_per_atom": -0.13, "structure_is_from": "OQMD"}, {"formula": "Cr", "share_of_atoms": 0.222}], "energy_above_that_mixture_meV_per_atom": 75}, "structure": {"cell": {"a": 9.021, "b": 4.231, "c": 6.537, "beta": 102.14}, "sites": [["V", "4i", 0.1146, 0, 0.6669], ["V", "4i", 0.3326, 0, 0.0056], ["Mo", "2a", 0, 0, 0], ["Mo", "4i", 0.4391, 0, 0.662], ["Cr", "4i", 0.2227, 0, 0.3331]], "relaxed_in": "r²SCAN", "before_relaxation": {"source": "a calculated one from the Alexandria database", "space_group": "C2/m", "cell": {"a": 9.074, "b": 4.251, "c": 6.592, "beta": 102.26}, "sites": [["V", "4i", 0.1143, 0, 0.6669], ["V", "4i", 0.3324, 0, 0.0049], ["Mo", "2a", 0, 0, 0], ["Mo", "4i", 0.4396, 0, 0.6625], ["Cr", "4i", 0.2227, 0, 0.3329]]}}, "notes_on_the_results": {"notes": ["No lower state came from starting with parallel or opposed spins."]}, "run_times": {"relaxation_and_ground_state": ["The learned potential PET-OMat, first guess at the structure, which DFT may not use (9 atoms): 10 s on 4 vCPUs (AMD EPYC).", "r²SCAN single point, 4 runs (9 atoms): from 12 s (72 k-points, spin-polarised) to 15 s (288 k-points, light settings) on 4 vCPUs (AMD EPYC), summing to 51 s.", "r²SCAN single point, 26 runs: from 10 s (9 atoms, 288 k-points, spin-polarised, light settings) to 27 s (18 atoms, 144 k-points, spin-polarised, light settings) on 16 vCPUs (AMD EPYC), summing to 7.6 min.", "r²SCAN relaxation, 8 runs: from 15 s (9 atoms, 300 k-points, 8 steps) to 2.7 min (18 atoms, 140 k-points, spin-polarised, 13 steps) on 16 vCPUs (AMD EPYC), summing to 8.3 min.", "r²SCAN single point, 2 runs (9 atoms, 240 k-points, spin-polarised, light settings): 77 to 82 s each on 16 vCPUs (AMD EPYC).", "r²SCAN single point with band energies (9 atoms, 400 k-points, bands at 482 k-points): 15 s on 16 vCPUs (AMD EPYC).", "Together these used 5.1 vCPU-hours."]}}